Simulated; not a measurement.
{"title": "On BaF₂(111), one Ba atom takes 1 C₂H₅ in exchange for the surface's halide", "sort": "ligand exchange", "process": "A model of a step in thermal atomic layer etching. Materials and reagents are varied systematically, so this pair needn't be a known or workable etch.", "surface": "BaF₂(111). The reacting atom is one of the top Ba atoms, chosen for its low coordination. It starts with 7 F as neighbours, of which no F is terminal.", "notation": "Each energy is that of its equation's right side less the left, so it's negative where energy is released. What isn't in square brackets is a gas.", "series": [{"series": "On fluorides and fluorinated surfaces, a metal atom takes 1 C₂H₅ in exchange for the surface's halide", "what_changes": "the surface", "here": "BaF₂(111)"}, {"series": "On the (111) face of a fluorite difluoride, a metal atom takes 1 C₂H₅ in exchange for the surface's halide", "what_changes": "the compound", "here": "BaF₂"}, {"series": "On BaF₂(111), one Ba atom takes 1 of an anionic ligand in exchange for the surface's halide", "what_changes": "the ligand", "here": "C₂H₅"}, {"series": "On BaF₂(111), one Ba atom takes one C₂H₅ after another", "what_changes": "their number", "here": 1}], "method": {"slab": "The slab was cut from the crystal, at r²SCAN+rVV10's lattice, as a stoichiometric and nonpolar one whose ending the learned potential PET-MAD chose. Both its sides were relaxed in r²SCAN+rVV10 before its lowest atoms were held. For this record DFT relaxed all but the 18 held atoms of the slab's 81 (Ba₂₇F₅₄), in a periodic cell of 13.07 by 13.07 Å at 60° (1.48 nm²) that is 27.5 Å high.", "dft": "Plane-wave PAW DFT in our DFT code, with a cutoff of 570 eV (around which the plane waves fade out), the Γ point alone, Gaussian smearing of 0.02 eV and a dipole correction. Each gas is one molecule in a box, at the same cutoff. Structures were converged on r²SCAN+rVV10's own forces, to 0.03 eV/Å unless a doubt says otherwise, by our optimiser, in which a learned potential only chooses the next point. Each energy is then a single point with a search for lower electronic states, magnetic ones included. The values in HSE06-D3(BJ), rev-vdW-DF2, RPBE and ωB97M-V are such single points on r²SCAN+rVV10's structures, and not those methods' own minima or saddles. RPBE has no dispersion term, so can put a state that dispersion binds, as it does a large adsorbed molecule, far too high.", "search": "Each changed surface was searched with the potential PET-MAD-S 1.6, learned from r²SCAN without spin, with D3(BJ) added, in 144 to 480 relaxations from random starts, short hot dynamics, ligands placed anew and hops of anions. Only forms in which every ligand is whole and bonded to the reacting atom, and no other metal atom has moved by over 1.6 Å, were counted. Those counts include a deeper search, from new starts and with more moves of anions, for the surface without its Ba atom and 2 F. The vacancy was also searched without the limit on moves, which gained 0.1 eV at most. Molecules' shapes and spins were searched with the learned potential OrbMol-v2. DFT relaxed the lowest one or few of each, and its own lowest is given. A lower form may exist.", "crystal": "The bulk crystal is BaF₂ in the space group Fm-3m, relaxed in r²SCAN+rVV10, with a 6×6×6 mesh of k-points."}, "known_errors": ["This sort missed our check against the temperatures at which chlorosilanes and TiCl₄ begin to etch fluoride powders, which tests only an order. Over 17 cases, the energy of an atom's whole removal from one flat face in r²SCAN+rVV10 put 28 of 38 like pairs (74%) in the measured order, where the mark was 75% and chance gives 50%. Those cases rest on seven slabs, and no other ligand or sort of surface was tested.", "A search with twice the effort and another seed led DFT to a form of one of the changed surfaces over 0.1 eV lower in 11 of 46 repeated cases (by up to 1.33 eV). Those repeats were made without any deeper search. On halides, slabs with 1.5 to 2.1 times the atoms changed 12 cases' energies by 0.076 eV on average (2.1% of their mean size), and by at most 0.22. VASP, on the same structures and where it found the same total moments, changed 26 cases' energies by 0.035 eV on average (1.3% of their mean size), and by at most 0.18. A finer k-mesh changed 24 cases' energies by 0.007 eV on average (0.2% of their mean size), and by at most 0.08.", "With two or more ligands on the atom, one search alone can miss a far lower form. ", "Molecules and crystals passed our check of the changes between like cases, against measured or tabulated enthalpies, which include the vibrations that these energies lack. r²SCAN+rVV10's mean errors, with their shares of the enthalpies' mean size, were 0.17 eV (5%) for 19 sublimations of halides, 0.10 eV (9%) for 13 gaseous dimers and adducts, 0.31 eV (33%) for 9 gas reactions that each exchange two to four F for Cl (half of it from InF₃ alone) and 0.33 eV (35%) for 4 reactions that form gaseous acetylacetonates. In the first two groups its values mostly lie above the enthalpies. On r²SCAN+rVV10's structures the four shares were 4, 8, 50 and 52% in HSE06-D3(BJ); 11, 10, 39 and 46% in rev-vdW-DF2; 43, 42, 41 and 53% in RPBE; 4, 5, 35 and 24% in ωB97M-V.", "Energies are electronic ones, extrapolated to no smearing, with no zero-point, thermal or entropy terms and no spin–orbit coupling. They hold for this slab and coverage, and the slab's size wasn't varied for this case.", "These are differences between minima. No barrier was calculated, nor any decomposition of the ligands, and each gas is the one written molecule, though some would condense or form larger ones."], "values": [{"quantity": "energy to take up the last ligand from its acid", "definition": "[the starting surface] + C₂H₆ → [the surface with 1 C₂H₅ on its Ba atom and 1 F fewer] + HF", "eV": {"r²SCAN+rVV10": 3.26, "HSE06-D3(BJ)": 3.1, "rev-vdW-DF2": 3.22, "RPBE": 3.48, "ωB97M-V": 3.19}, "agreement": "The 4 methods with dispersion agree on the sign, and span 0.16 eV, or 5% of r²SCAN+rVV10's value. RPBE, without dispersion, has the same sign as r²SCAN+rVV10."}, {"quantity": "energy for the atom to leave with its ligands", "definition": "[the surface with 1 C₂H₅ on its Ba atom and 1 F fewer] → [the surface without its Ba atom and 2 F] + BaF(C₂H₅)", "eV": {"r²SCAN+rVV10": 5.66, "HSE06-D3(BJ)": 5.6, "rev-vdW-DF2": 5.15, "RPBE": 3.72, "ωB97M-V": 5.92}, "agreement": "The 4 methods with dispersion agree on the sign, and span 0.77 eV, or 14% of r²SCAN+rVV10's value. RPBE, without dispersion, has the same sign as r²SCAN+rVV10."}, {"quantity": "energy for the atom to leave as its plain halide", "definition": "[the starting surface] → [the surface without its Ba atom and 2 F] + BaF₂", "eV": {"r²SCAN+rVV10": 5.99, "HSE06-D3(BJ)": 5.87, "rev-vdW-DF2": 5.5, "RPBE": 4.29, "ωB97M-V": 6.19}, "agreement": "The 4 methods with dispersion agree on the sign, and span 0.69 eV, or 12% of r²SCAN+rVV10's value. RPBE, without dispersion, has the same sign as r²SCAN+rVV10."}, {"quantity": "energy of the whole removal from this site", "definition": "[the starting surface] + C₂H₆ → [the surface without its Ba atom and 2 F] + BaF(C₂H₅) + HF", "eV": {"r²SCAN+rVV10": 8.91, "HSE06-D3(BJ)": 8.71, "rev-vdW-DF2": 8.37, "RPBE": 7.2, "ωB97M-V": 9.11}, "agreement": "The 4 methods with dispersion agree on the sign, and span 0.74 eV, or 8% of r²SCAN+rVV10's value. RPBE, without dispersion, has the same sign as r²SCAN+rVV10."}, {"quantity": "energy of the whole removal from the bulk crystal", "definition": "[one Ba atom's share of the bulk crystal] + C₂H₆ → BaF(C₂H₅) + HF", "eV": {"r²SCAN+rVV10": 6.97, "HSE06-D3(BJ)": 6.86, "rev-vdW-DF2": 6.56, "RPBE": 5.69, "ωB97M-V": 7.07}, "agreement": "The 4 methods with dispersion agree on the sign, and span 0.51 eV, or 7% of r²SCAN+rVV10's value. RPBE, without dispersion, has the same sign as r²SCAN+rVV10."}], "states": {"about": "All of these are r²SCAN+rVV10's, unless a key names another method. An atom's number is its place in the cell, and a bonded neighbour is any atom within about 1.3 times the sum of the covalent radii. A slab's gap and edges are those of the whole thin slab at its k-points, surface states and underside included, so they aren't the material's own. Where a molecule has no bound empty level, its LUMO is a state of its box. The dipole is the whole cell's, and is positive where its positive end is on top. Numbers differ from state to state. Positions are those of the reacting atom, its ligands and their bonded neighbours, or of the atoms around a vacancy, with the vacuum along +z.", "each": [{"state": "the starting surface", "formula": "Ba₂₇F₅₄", "bonded_neighbours_Å": {"Ba26": "F46 2.64, F64 2.64, F66 2.64, F72 2.64, F37 2.67, F51 2.67, F59 2.68"}, "bonds_that_tie_it_to_the_surface_Å": {"Ba26": [2.64, 2.64, 2.64, 2.64, 2.67, 2.67, 2.68]}, "bader_charges_e": {"Ba26": 1.72}, "gap_eV": {"r²SCAN+rVV10": 6.94, "HSE06-D3(BJ)": 7.97}, "band_edges_from_the_vacuum_eV": {"r²SCAN+rVV10": {"highest_filled": -7.68, "lowest_empty": -0.74}, "HSE06-D3(BJ)": {"highest_filled": -8.71, "lowest_empty": -0.74}}, "dipole_e_Å": 0.0, "positions_Å": "Ba26 4.36 7.55 13.90; F37 2.18 8.80 12.99; F46 4.36 7.55 11.26; F51 6.54 8.80 12.99; F59 4.36 5.03 12.99; F64 4.36 10.06 14.69; F66 2.18 6.29 14.70; F72 6.53 6.29 14.69"}, {"state": "the surface with 1 C₂H₅ on its Ba atom and 1 F fewer", "formula": "Ba₂₇C₂H₅F₅₃", "other_starts_relaxed_by_dft_lie_higher_by_eV": [0.0, 0.0, 0.0], "bonded_neighbours_Å": {"Ba26": "F64 2.63, F71 2.63, F46 2.64, F51 2.65, F37 2.66, F59 2.66, H83 2.88, H84 2.88, C81 3.03"}, "bonds_that_tie_it_to_the_surface_Å": {"Ba26": [2.63, 2.63, 2.64, 2.65, 2.66, 2.66]}, "ligands'_bonds_to_metal_atoms_Å": ["C₂H₅: C81–Ba22 3.03, C81–Ba25 3.03, C81–Ba26 3.03"], "rise_from_its_starting_place_Å": 0.0, "bader_charges_e": {"Ba26": 1.69, "C81": -0.44, "sum over the ligands": -0.77}, "gap_eV": {"r²SCAN+rVV10": 3.43, "HSE06-D3(BJ)": 3.97}, "band_edges_from_the_vacuum_eV": {"r²SCAN+rVV10": {"highest_filled": -4.29, "lowest_empty": -0.86}, "HSE06-D3(BJ)": {"highest_filled": -4.83, "lowest_empty": -0.86}}, "dipole_e_Å": -0.12, "positions_Å": "Ba22 -0.01 7.55 13.89; Ba25 2.18 3.76 13.89; Ba26 4.38 7.56 13.90; F37 2.18 8.77 13.00; F46 4.36 7.55 11.26; F51 6.53 8.80 12.98; F59 4.33 5.05 13.00; F64 4.36 10.06 14.68; F71 6.54 6.29 14.68; C81 2.18 6.29 15.55; C82 1.11 5.67 16.47; H83 2.29 7.35 15.86; H84 3.16 5.85 15.86; H85 0.98 4.59 16.31; H86 0.11 6.10 16.31; H87 1.30 5.78 17.55"}, {"state": "C₂H₆", "formula": "C₂H₆", "bonded_neighbours_Å": {"H1": "C2 1.09"}, "bader_charges_e": {"H1": -0.02, "C2": 0.06}}, {"state": "HF", "formula": "HF", "bonded_neighbours_Å": {"H1": "F2 0.92"}, "bader_charges_e": {"H1": 0.72, "F2": -0.72}}, {"state": "the surface without its Ba atom and 2 F", "formula": "Ba₂₆F₅₂", "other_starts_relaxed_by_dft_lie_higher_by_eV": [0.3, 0.53], "bonded_neighbours_Å": {"F36": "Ba22 2.51, Ba24 2.61, Ba5 2.62", "F50": "Ba20 2.52, Ba26 2.61, Ba12 2.62", "F58": "Ba25 2.57, Ba19 2.57, Ba16 2.67", "F45": "Ba16 2.54, Ba5 2.54, Ba12 2.54", "F62": "Ba24 2.49, Ba26 2.49", "Ba22": "F36 2.51, F52 2.56, F28 2.57, F65 2.59, F43 2.64, F67 2.64", "Ba20": "F50 2.52, F52 2.55, F51 2.57, F64 2.59, F69 2.64, F67 2.64", "Ba25": "F56 2.52, F61 2.56, F58 2.57, F63 2.59, F66 2.63, F43 2.64"}, "gap_eV": {"r²SCAN+rVV10": 5.94, "HSE06-D3(BJ)": 6.9}, "dipole_e_Å": 0.22, "positions_Å": "Ba20 8.79 7.68 13.81; Ba22 13.00 7.68 13.81; Ba25 15.29 3.61 13.82; F36 15.06 8.87 12.99; F45 17.43 7.53 10.93; F50 6.73 8.87 12.99; F58 17.43 4.80 13.03; F62 17.43 10.73 15.13"}, {"state": "BaF(C₂H₅)", "formula": "BaC₂H₅F", "other_starts_relaxed_by_dft_lie_higher_by_eV": [0.0], "bonded_neighbours_Å": {"Ba1": "F2 2.20, C3 2.61, C4 2.99, H7 2.74"}, "bader_charges_e": {"Ba1": 1.5, "F2": -0.81, "C3": -0.39}, "homo_lumo_gap_eV": {"r²SCAN+rVV10": 2.55, "HSE06-D3(BJ)": 2.74}, "positions_Å": "Ba1 9.48 8.50 6.68; F2 9.88 6.35 6.55; C3 7.03 8.96 7.46; C4 7.53 8.92 8.91; H5 6.62 9.96 7.24; H6 6.23 8.24 7.32; H7 8.49 9.45 9.05; H8 7.72 7.88 9.23; H9 6.88 9.36 9.67"}, {"state": "BaF₂", "formula": "BaF₂", "bonded_neighbours_Å": {"Ba1": "F3 2.21, F2 2.21"}, "bader_charges_e": {"Ba1": 1.63, "F3": -0.81}}]}, "run_times": ["r²SCAN+rVV10 relaxation in our DFT code, with the learned potential PET-MAD choosing the steps, 11 runs (78 to 87 atoms): 27 to 174 s each on 16 vCPUs (AMD EPYC, Intel Xeon).", "r²SCAN+rVV10 single point in our DFT code, with a search for lower electronic states, 11 runs (78 to 87 atoms): 38 to 227 s each on 16 vCPUs (AMD EPYC, Intel Xeon).", "search for low forms with the learned potential PET-MAD and D3(BJ), 5 runs (78 to 87 atoms): 840 to 1,252 s each on 16 vCPUs (AMD EPYC, Intel Xeon).", "search for low forms with the learned potential PET-MAD and D3(BJ) (81 atoms): 1,353 s on 32 vCPUs (AMD EPYC).", "rev-vdW-DF2 single point in our DFT code, with a search for lower electronic states, 4 runs (78 to 87 atoms): 28 to 56 s each on 16 vCPUs (AMD EPYC).", "RPBE single point in our DFT code, with a search for lower electronic states, 4 runs (78 to 87 atoms): 19 to 137 s each on 16 vCPUs (AMD EPYC, Intel Xeon).", "HSE06-D3(BJ) single point in our DFT code, with a search for lower electronic states, 2 runs (78 to 81 atoms): 11 to 14 s each on one H200.", "ωB97M-V single point in our DFT code, with a search for lower electronic states, 3 runs (78 to 81 atoms): 24 to 29 s each on one H200.", "HSE06-D3(BJ) single point in our DFT code, with a search for lower electronic states, 2 runs (78 to 87 atoms): 15 to 19 s each on one H100.", "ωB97M-V single point in our DFT code, with a search for lower electronic states (87 atoms): 35 s on one H100.", "search for a molecule's low forms with the learned potential OrbMol-v2, 4 runs (2 to 9 atoms): 9 to 22 s each on 8 vCPUs (AMD EPYC, Intel Xeon).", "r²SCAN+rVV10 relaxation of a molecule in our DFT code, with the learned potential OrbMol-v2 choosing the steps, 5 runs (2 to 9 atoms): 12 to 38 s each on 16 vCPUs (AMD EPYC).", "r²SCAN+rVV10 single point of a molecule in our DFT code, with a search for lower electronic states, 5 runs (2 to 9 atoms): 32 to 99 s each on 8 vCPUs (AMD EPYC, AMD EPYC 9755).", "rev-vdW-DF2 single point of a molecule in our DFT code, with a search for lower electronic states, 4 runs (2 to 9 atoms): 18 to 46 s each on 8 vCPUs (AMD EPYC, AMD EPYC 9755).", "RPBE single point of a molecule in our DFT code, with a search for lower electronic states, 4 runs (2 to 9 atoms): 9 to 27 s each on 8 vCPUs (AMD EPYC, AMD EPYC 9755).", "HSE06-D3(BJ) single point of a molecule in our DFT code, with a search for lower electronic states, 4 runs (2 to 9 atoms): 19 to 151 s each on 8 vCPUs (AMD EPYC, Intel Xeon).", "ωB97M-V single point of a molecule in our DFT code, with a search for lower electronic states, 3 runs (2 to 8 atoms): 58 to 66 s each on 8 vCPUs (AMD EPYC).", "a run of our DFT code that needed more memory (9 atoms): 132 s on 8 vCPUs (Intel Xeon).", "ωB97M-V single point of a molecule in our DFT code, with a search for lower electronic states (9 atoms): 18 s on one H100.", "r²SCAN+rVV10 single point of the bulk crystal in our DFT code, with a search for lower electronic states (3 atoms): 4 s on 16 vCPUs (AMD EPYC).", "rev-vdW-DF2 single point of the bulk crystal in our DFT code, with a search for lower electronic states (3 atoms): 3 s on 16 vCPUs (AMD EPYC).", "RPBE single point of the bulk crystal in our DFT code, with a search for lower electronic states (3 atoms): 4 s on 16 vCPUs (AMD EPYC).", "HSE06-D3(BJ) single point of the bulk crystal in our DFT code, with a search for lower electronic states (3 atoms): 32 s on 16 vCPUs (AMD EPYC).", "ωB97M-V single point of the bulk crystal in our DFT code, with a search for lower electronic states (3 atoms): 19 s on one H200."]}